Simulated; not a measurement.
{"material": "Nb₄N₅ on ZnO(0001)", "family": "contacts to zinc oxide and gallium oxide", "design": {"semiconductor": "ZnO", "face": "(0001)", "contact": "Nb4N5"}, "name": "Nb₄N₅ on ZnO(0001)", "semiconductor": "ZnO", "semiconductor_face": "(0001)", "contact": "Nb4N5", "contact_structure": "relaxed from COD 1539323", "contact_space_group": "I4/m", "spin": "none, so any magnetic order is left out", "terminating_element": null, "segregated_element": null, "method": "Periodic cells of alternating semiconductor and contact, each with two interfaces and its own orientation of the contact, which takes the strain. The learned potential PET-MAD chose each cell's endings and arrangement. Our DFT code then relaxed all but the semiconductor's middle in r²SCAN (PAW, 480 eV). A barrier joins r²SCAN's Fermi level to the bulk's HSE06 band edges through the electrostatic potential in that middle, with spin–orbit coupling in the valence edge. It is the named face's, and the interface energy is the mean of that face's and the opposite one's. The interface energy is against the bulk semiconductor and the strained contact, whose strain energy is the learned potential's, at the chemical potentials given, which are in the middle of any range that is left free, and against the pure element for any added atoms. That with no reservoir has each cell at the potentials that favour it least, of those that the two crystals allow. A relaxation has settled once its forces are under 0.12 eV/Å and the next step promises under 0.03 eV, or once they are under 0.35 eV/Å and two steps have gained under 0.03 eV.", "check_against_measurements": {"summary": "This method failed its comparison with measurements on such contacts. Against published electron barriers of 28 contacts on ZnO and β-Ga₂O₃, it was 0.57 eV off (root mean square), and 0.28 eV too low on average. The difference between two contacts was 0.75 eV off, which is worse than the 0.25 eV of predicting none, as it makes barriers vary with the metal far more than measured ones do. Compounds and interface energies are unchecked. That comparison came before the search was made to favour stoichiometric faces, and a rerun of most of its cases was still worse than predicting none. The calculated gaps of ZnO and β-Ga₂O₃ are only 2.50 and 4.19 eV, against a measured 3.35 (as quoted in Allen's thesis, University of Canterbury, 2008) and 4.88 (as quoted by Mock et al., Physical Review B 96, 245205, 2017), so hole barriers are probably too low. So these values are this method's, and aren't known to be a real contact's.", "properties": {}}, "notes": ["on this polar face the barrier is rough, as the potential's slope in the semiconductor's middle is followed in a straight line to the face", "every interface is clean and at 0 K; the search lets the outer 3 to 4 Å of each crystal mix, which for a reactive metal can take up most or all of the contact, as that may be only 11 Å thick", "the search is short and can miss the lowest arrangement, and the barriers have no image lowering or band bending", "the k-mesh is shifted to leave out the zone's centre, so states at a band's very edge aren't sampled; a negative barrier means that the Fermi level lies in the band, and its size is rough", "VASP supplied the band edges' small steps from the k-mesh to the true extrema, and the spin–orbit shift", "in choosing the cells, any more or less O than a stoichiometric face has was priced at whichever end of the semiconductor's range of chemical potentials favours it least", "the search could add or remove outer atoms, so the element that meets the contact needn't be the one that usually ends this face"], "caution": "Some of these results are doubtful; see the notes after them.", "electron_barrier_eV": -0.12, "hole_barrier_eV": 2.62, "hse06_band_gap_eV": 2.5, "interface_energy_J_per_m2": -1.05, "interface_energy_with_no_reservoir_J_per_m2": 0.89, "values_are": "means over the cells", "cells_without_a_result": 0, "barrier_standard_error_eV": 0.27, "barrier_standard_error_is": "from the 0.27 eV by which such a contact's cells usually scatter", "chemical_potentials_against_the_elements_eV": {"Zn": -1.64, "O": -1.64, "Nb": -1.39, "N": -1.11}, "cells": [{"contact_face": "(211)", "contact_strains_percent": [6.5, 5.2], "area_angstrom2": 45.4, "formula": "N25Nb22O45Zn40", "electron_barrier_eV": -0.12, "hole_barrier_eV": 2.62, "interface_energy_J_per_m2": -1.05, "rough_electron_barrier_at_the_opposite_face_eV": -0.09, "k_mesh": [6, 4, 1], "largest_force_eV_per_angstrom": 0.13, "relaxation_settled": true, "thickest_mixed_layer_angstrom": 0.0, "contact_atoms": 47, "contact_atoms_over_3.6_angstrom_from_the_semiconductors": 26, "structure_from_the_learned_potential": {"lattice_angstrom": [[0.0, 5.61, 0.0], [-8.097, -2.805, 0.0], [-1.285, -2.703, 35.21]], "species": ["Nb", "Nb", "Nb", "Nb", "N", "N", "N", "N", "N", "Nb", "Nb", "O", "O", "O", "O", "O", "Zn", "Zn", "Zn", "Zn", "Zn", "O", "O", "O", "O", "O", "Zn", "Zn", "Zn", "Zn", "Zn", "O", "O", "O", "O", "O", "Zn", "Zn", "Zn", "Zn", "Zn", "O", "O", "O", "O", "O", "Zn", "Zn", "Zn", "Zn", "Zn", "O", "O", "O", "O", "O", "Zn", "Zn", "Zn", "Zn", "Zn", "O", "O", "O", "O", "O", "Zn", "Zn", "Zn", "Zn", "Zn", "O", "O", "O", "O", "O", "Zn", "Zn", "Zn", "Zn", "Zn", "O", "O", "O", "O", "O", "Zn", "Zn", "Zn", "Zn", "Zn", "O", "O", "O", "O", "O", "Nb", "Nb", "Nb", "Nb", "N", "N", "N", "N", "N", "Nb", "Nb", "Nb", "Nb", "N", "N", "N", "N", "N", "Nb", "Nb", "Nb", "Nb", "N", "N", "N", "N", "N", "Nb", "Nb", "Nb", "Nb", "N", "N", "N", "N", "N"], "cartesian_positions_angstrom": [[-0.119, 5.362, -14.732], [-1.868, 2.398, -14.609], [-3.592, -0.033, -14.497], [-6.591, -0.504, -14.326], [-1.804, 0.649, -13.462], [-5.03, 0.728, -13.36], [-6.653, -2.118, -13.336], [-2.97, 3.718, -13.445], [-8.084, 0.915, -13.246], [-6.362, 1.73, -12.41], [-1.73, 4.581, -12.351], [-5.056, 2.687, -10.903], [-3.018, -0.12, -10.845], [-6.462, 0.222, -10.801], [-1.624, 3.016, -10.786], [0.004, 5.543, -10.78], [-4.851, -0.945, -10.399], [-3.246, 1.87, -10.393], [-8.092, -0.896, -10.364], [-6.538, 1.952, -9.753], [-1.523, 4.73, -9.713], [-4.861, -0.938, -8.345], [-3.237, 1.868, -8.339], [-8.095, -0.938, -8.292], [-6.471, 1.892, -7.901], [-1.621, 4.694, -7.867], [-6.472, -0.075, -7.539], [-4.758, 2.858, -7.531], [-1.625, 2.719, -7.529], [-3.343, 0.052, -7.533], [-8.089, -2.694, -7.375], [-6.474, -0.017, -5.574], [-3.27, 0.013, -5.571], [-4.83, 2.818, -5.571], [0.002, 0.017, -5.448], [-1.623, 2.785, -5.566], [0.001, 1.901, -4.872], [-4.864, -0.938, -4.886], [-6.449, 1.86, -4.913], [-1.649, 4.667, -4.916], [-3.236, 1.865, -4.886], [0.0, 1.87, -2.929], [-4.858, -0.935, -2.929], [-6.478, 1.87, -2.929], [-1.619, 4.675, -2.929], [-3.239, 1.87, -2.929], [-6.478, 0.0, -2.296], [-3.239, 0.0, -2.296], [-4.858, 2.805, -2.296], [0.0, 0.0, -2.296], [-1.619, 2.805, -2.296], [-6.478, 0.0, -0.316], [-3.239, 0.0, -0.316], [-4.858, 2.805, -0.316], [0.0, 0.0, -0.316], [-1.619, 2.805, -0.316], [0.0, 1.87, 0.316], [-4.858, -0.935, 0.316], [-6.478, 1.87, 0.316], [-1.619, 4.675, 0.316], [-3.239, 1.87, 0.316], [0.0, 1.87, 2.296], [-4.858, -0.935, 2.296], [-6.478, 1.87, 2.296], [-1.619, 4.675, 2.296], [-3.239, 1.87, 2.296], [-6.478, 0.0, 2.929], [-3.239, 0.0, 2.929], [-4.858, 2.805, 2.929], [0.0, 0.0, 2.929], [-1.619, 2.805, 2.929], [-6.484, -0.003, 4.916], [-3.244, 0.002, 4.919], [-4.857, 2.8, 4.918], [0.007, 0.004, 4.919], [-1.619, 2.804, 4.926], [0.0, 1.868, 5.533], [-4.866, -0.939, 5.511], [-6.476, 1.863, 5.52], [-1.618, 4.682, 5.505], [-3.24, 1.868, 5.524], [-1.615, 4.703, 7.498], [-4.876, -0.949, 7.502], [-6.465, 1.851, 7.514], [-3.24, 1.867, 7.533], [-0.003, 1.87, 7.54], [-3.245, -0.012, 8.089], [-1.625, 2.818, 8.079], [-6.472, -0.006, 8.136], [-4.866, 2.803, 8.105], [-8.092, 2.8, 8.114], [-3.55, -0.159, 10.045], [-1.631, 3.177, 10.027], [-7.766, 2.653, 10.071], [-6.516, -0.062, 10.152], [-4.823, 2.798, 10.128], [-0.091, 3.719, 11.168], [-6.51, -1.913, 11.225], [-3.22, 3.772, 11.227], [-4.68, 0.954, 11.247], [-6.494, 1.795, 12.284], [-3.172, 1.858, 12.288], [-8.048, -0.886, 12.307], [-4.882, -0.942, 12.311], [-1.562, 4.658, 12.326], [-3.203, -0.005, 13.428], [-1.647, 2.708, 13.46], [-7.918, -2.694, 13.577], [-6.392, -0.007, 13.564], [-8.039, 0.993, 14.658], [-1.597, 0.864, 14.672], [-6.387, -1.896, 14.731], [-3.074, 3.78, 14.742], [-4.738, 0.83, 14.766], [-6.368, 1.845, 15.849], [-4.869, -1.094, 15.863], [-3.083, 1.904, 15.873], [-1.441, 4.559, 16.007], [-3.099, -0.027, 17.039], [-4.754, 2.659, 17.089], [-1.457, 2.793, 17.064], [-6.255, 0.041, 17.12], [-7.902, 2.719, 17.131], [-1.47, 1.043, 18.08], [-7.906, 0.884, 18.352], [-6.298, -1.832, 18.306], [-4.523, 0.778, 18.299], [-6.328, 1.867, 19.483], [-7.938, -1.057, 19.384], [-4.686, -1.016, 19.49], [-1.384, 4.649, 19.559], [-2.971, 1.644, 19.461]]}, "structure_relaxed_in_r2scan": {"lattice_angstrom": [[0.0, 5.61, 0.0], [-8.097, -2.805, 0.0], [-1.365, -2.662, 35.273]], "species": ["Nb", "Nb", "Nb", "Nb", "N", "N", "N", "N", "N", "Nb", "Nb", "O", "O", "O", "O", "O", "Zn", "Zn", "Zn", "Zn", "Zn", "O", "O", "O", "O", "O", "Zn", "Zn", "Zn", "Zn", "Zn", "O", "O", "O", "O", "O", "Zn", "Zn", "Zn", "Zn", "Zn", "O", "O", "O", "O", "O", "Zn", "Zn", "Zn", "Zn", "Zn", "O", "O", "O", "O", "O", "Zn", "Zn", "Zn", "Zn", "Zn", "O", "O", "O", "O", "O", "Zn", "Zn", "Zn", "Zn", "Zn", "O", "O", "O", "O", "O", "Zn", "Zn", "Zn", "Zn", "Zn", "O", "O", "O", "O", "O", "Zn", "Zn", "Zn", "Zn", "Zn", "O", "O", "O", "O", "O", "Nb", "Nb", "Nb", "Nb", "N", "N", "N", "N", "N", "Nb", "Nb", "Nb", "Nb", "N", "N", "N", "N", "N", "Nb", "Nb", "Nb", "Nb", "N", "N", "N", "N", "N", "Nb", "Nb", "Nb", "Nb", "N", "N", "N", "N", "N"], "cartesian_positions_angstrom": [[-0.173, 5.341, -14.756], [-1.752, 2.36, -14.596], [-3.628, 0.054, -14.482], [-6.578, -0.488, -14.268], [-1.806, 0.65, -13.457], [-5.017, 0.756, -13.339], [-6.716, -2.128, -13.339], [-2.99, 3.728, -13.495], [-8.133, 0.907, -13.257], [-6.398, 1.734, -12.409], [-1.778, 4.558, -12.394], [-5.056, 2.696, -10.882], [-3.03, -0.122, -10.825], [-6.474, 0.238, -10.791], [-1.637, 3.012, -10.783], [0.03, 5.538, -10.745], [-4.852, -0.938, -10.404], [-3.252, 1.867, -10.406], [-8.099, -0.893, -10.387], [-6.51, 1.963, -9.73], [-1.516, 4.73, -9.732], [-4.867, -0.936, -8.336], [-3.241, 1.87, -8.33], [-8.097, -0.939, -8.291], [-6.469, 1.892, -7.874], [-1.62, 4.694, -7.875], [-6.477, -0.075, -7.542], [-4.754, 2.863, -7.527], [-1.626, 2.725, -7.543], [-3.339, 0.052, -7.545], [-8.094, -2.695, -7.378], [-6.476, -0.02, -5.566], [-3.27, 0.012, -5.57], [-4.828, 2.819, -5.558], [-0.001, 0.015, -5.443], [-1.623, 2.784, -5.566], [-0.001, 1.9, -4.878], [-4.864, -0.935, -4.892], [-6.45, 1.861, -4.923], [-1.65, 4.665, -4.925], [-3.233, 1.864, -4.893], [0.0, 1.87, -2.929], [-4.858, -0.935, -2.929], [-6.478, 1.87, -2.929], [-1.619, 4.675, -2.929], [-3.239, 1.87, -2.929], [-6.478, 0.0, -2.296], [-3.239, 0.0, -2.296], [-4.858, 2.805, -2.296], [0.0, 0.0, -2.296], [-1.619, 2.805, -2.296], [-6.478, 0.0, -0.316], [-3.239, 0.0, -0.316], [-4.858, 2.805, -0.316], [0.0, 0.0, -0.316], [-1.619, 2.805, -0.316], [0.0, 1.87, 0.316], [-4.858, -0.935, 0.316], [-6.478, 1.87, 0.316], [-1.619, 4.675, 0.316], [-3.239, 1.87, 0.316], [0.0, 1.87, 2.296], [-4.858, -0.935, 2.296], [-6.478, 1.87, 2.296], [-1.619, 4.675, 2.296], [-3.239, 1.87, 2.296], [-6.478, 0.0, 2.929], [-3.239, 0.0, 2.929], [-4.858, 2.805, 2.929], [0.0, 0.0, 2.929], [-1.619, 2.805, 2.929], [-6.48, -0.004, 4.903], [-3.244, -0.003, 4.906], [-4.859, 2.801, 4.908], [0.01, 0.002, 4.908], [-1.614, 2.805, 4.923], [0.013, 1.864, 5.542], [-4.866, -0.938, 5.528], [-6.475, 1.859, 5.534], [-1.614, 4.689, 5.518], [-3.242, 1.865, 5.521], [-1.613, 4.722, 7.498], [-4.874, -0.946, 7.503], [-6.466, 1.84, 7.508], [-3.245, 1.86, 7.512], [0.017, 1.86, 7.532], [-3.248, -0.008, 8.134], [-1.619, 2.811, 8.032], [-6.463, -0.008, 8.2], [-4.868, 2.803, 8.111], [-8.078, 2.799, 8.161], [-3.574, -0.101, 10.079], [-1.62, 3.148, 9.962], [-7.74, 2.65, 10.099], [-6.524, -0.027, 10.184], [-4.81, 2.81, 10.11], [-0.189, 3.747, 11.152], [-6.469, -1.903, 11.303], [-3.196, 3.781, 11.246], [-4.723, 1.025, 11.264], [-6.474, 1.787, 12.335], [-3.172, 1.911, 12.322], [-8.072, -0.826, 12.291], [-4.913, -0.923, 12.298], [-1.512, 4.708, 12.317], [-3.122, -0.021, 13.366], [-1.673, 2.692, 13.508], [-7.889, -2.65, 13.576], [-6.468, 0.022, 13.658], [-8.114, 1.034, 14.714], [-1.616, 0.878, 14.684], [-6.417, -1.922, 14.76], [-3.08, 3.86, 14.788], [-4.667, 0.83, 14.794], [-6.34, 1.696, 15.845], [-4.937, -1.075, 15.808], [-3.093, 1.988, 15.938], [-1.521, 4.592, 16.099], [-3.124, -0.032, 17.1], [-4.819, 2.645, 17.097], [-1.443, 2.857, 17.121], [-6.27, 0.061, 17.169], [-7.903, 2.754, 17.203], [-1.487, 1.12, 18.091], [-7.848, 0.95, 18.496], [-6.431, -1.754, 18.294], [-4.456, 0.767, 18.356], [-6.381, 1.93, 19.556], [-7.988, -1.005, 19.46], [-4.722, -0.984, 19.514], [-1.398, 4.674, 19.622], [-3.009, 1.73, 19.481]]}}], "notes_on_the_results": {"notes": ["in cell 1 the two interfaces together hold much more O than the semiconductor's formula gives, as the search could add and remove atoms; a real contact with less O to draw on could have another barrier", "at electron barriers under 0.37 eV the Fermi level is inside r²SCAN's own conduction band, whose electrons may hold the barrier up", "a negative interface energy may mean that the two crystals gain by reacting, or may come from where a free chemical potential was put in its range. The barrier is that of the arrangements found, and another search could give a different one", "the search could add or remove atoms at the chemical potentials given, as if from a reservoir, and the interface energy includes what that gained; had the two crystals been their only source, with pure elements left over, the same cells would give 0.89 J/m², or less if those elements reacted in turn"]}, "run_times": ["structure search with the learned potential PET-MAD, 2 runs (126 to 132 atoms): 451 to 670 s each on 16 vCPUs (AMD EPYC, Intel Xeon).", "r²SCAN relaxation in our DFT code (132 atoms): 274 s on 16 vCPUs (AMD EPYC).", "r²SCAN single point in our DFT code (132 atoms): 316 s on 16 vCPUs (AMD EPYC)."]}